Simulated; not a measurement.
{"formula": "ScRhGa", "space_group": "Pnma", "property": "Bader charges", "method": {"name": "r²SCAN, with Bader's analysis of the density", "program": "our DFT code", "known_error": "In our tests on over 100 crystals, our DFT code's and VASP's mean charges of an element differed by 0.01 e in the median, and by about 0.3 e at most, in perchlorates, where our DFT code's match a calculation with all the electrons."}, "notes": ["A Bader charge is not an oxidation state: in a salt it's usually smaller, and in an alloy it also counts how the atoms share the space.", "Our own script averages the atoms' charges, and gives any maximum of the density on a bond between two like atoms of a non-metal or metalloid to those atoms.", "Electrons between the atoms, as in an electride, count as an atom's unless the density has a maximum there."], "structure": {"cell": {"a": 6.642, "b": 4.336, "c": 7.056}, "sites": [["Sc", "4c", 0.0086, 0.25, 0.1957], ["Rh", "4c", 0.3365, 0.25, 0.9421], ["Ga", "4c", 0.21, 0.25, 0.6087]], "relaxed_in": "r²SCAN", "starting_structure": "a calculated one from the Alexandria database"}, "values": {"mean_charges_e": {"Sc": 1.6, "Rh": -1.42, "Ga": -0.18}, "mean_basin_volumes_Å3": {"Sc": 11.4, "Rh": 22.8, "Ga": 16.6}}, "ground_state": {"method": "r²SCAN", "program": "our DFT code", "energy_above_hull_meV_per_atom": 27, "magnetic_order": "none"}, "notes_on_the_results": {"notes": ["The remaining notes are on the crystal's structure and ground state.", "Another structure of this formula, one built by analogy with a form of YRhGa, in space group Pnma too but with its atoms arranged differently, lies 8 meV per atom below the crystal."]}, "run_times": {"this_property": ["Our DFT code, r²SCAN single point with Bader charges (12 atoms, 400 k-points): 61 s on 4 vCPUs (Intel Xeon)."]}}